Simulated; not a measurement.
{"formula": "Mg2Pd5Al", "space_group": "Pbam", "property": "relaxed structure and formation energy", "method": {"name": "r²SCAN", "program": "dft", "known_error": "On alloys and other crystals with few anions or none in our tests, it missed measured formation enthalpies by 0.05 eV per atom and volumes by 1.5% on average. Its competing phases and elements may have used any of our builds. Put on one zero, their energies agreed within 0.13 meV per atom in nine of ten, but about one magnetic run in fifty ended in another state."}, "notes": ["A learned potential took the relaxation's first steps, and DFT finished it. No distortion of lower symmetry was looked for, except any that an order of spins or orbitals brings, so the crystal may be unstable against one.", "The hull is built from a list of measured and predicted phases of these elements, in the same method. Most of those were relaxed by a learned potential and then loosely by DFT, which in a few left the potential's cell as it was.", "In our tests the cohesive energies of 22 transition metals missed by 0.4 eV per atom on average, and a compound carries its elements' errors in proportion.", "The states at the Fermi level are averaged over about 0.1 eV.", "A label such as Pd1 counts that element's sites, in the structure's order.", "The formation energy is relative to hcp Mg, fcc Pd (ferromagnetic in r²SCAN, unlike the real metal; the moments lower that metal by about 10 meV per Pd atom) and fcc Al.", "Our list of phases has no other structure of this formula, so none was compared."], "values": {"formation_energy_eV_per_atom": -0.762, "energy_above_hull_meV_per_atom": 0, "cohesive_energy_eV_per_atom": 4.2, "band_gap_eV": 0.0, "states_at_fermi_level_per_eV_per_atom": 0.2, "unenhanced_sommerfeld_coefficient_mJ_per_K2_per_mol_of_atoms": 0.48, "density_g_per_cm3": 8.47, "volume_Å3_per_atom": 14.89, "magnetic_order": "none", "dimensions_of_bonding": 3, "is_polar": false, "nearest_neighbours_Å": {"Pd–Al": 2.54, "Mg–Pd": 2.67}, "neighbours": {"Mg": "10 Pd at 2.67 to 2.81 Å and 2 Al at 3.12 Å", "Pd1": "4 Mg at 2.70 Å, 2 Al at 2.72 Å and 6 Pd (2 at 2.82 and 4 at 2.93 Å) [cuboctahedron]", "Pd2": "2 Al at 2.54 Å, 4 Mg at 2.68 to 2.81 Å and 7 Pd at 2.88 to 2.97 Å", "Pd3": "1 Al at 2.56 Å, 4 Mg (2 at 2.67 and 2 at 2.80 Å) and 7 Pd at 2.73 to 2.94 Å", "Al": "8 Pd (4 at 2.54, 2 at 2.56 and 2 at 2.72 Å) and 4 Mg at 3.12 Å"}, "shortest_distances_of_other_pairs_Å": {"Mg–Mg": 3.49}, "lowest_mixture_of_other_formulas": [{"formula": "Mg2Pd3", "space_group": "C2/m", "share_of_atoms": 0.625, "formation_energy_eV_per_atom": -0.652, "structure_is_by_analogy": true}, {"formula": "Pd2Al", "space_group": "Pnma", "share_of_atoms": 0.375, "formation_energy_eV_per_atom": -0.828, "structure_is_from": "the Materials Project"}], "energy_above_that_mixture_meV_per_atom": -44}, "structure": {"cell": {"a": 5.441, "b": 10.603, "c": 4.13}, "sites": [["Mg", "4g", 0.1677, 0.1401, 0], ["Pd", "2b", 0, 0, 0.5], ["Pd", "4g", 0.1795, 0.3942, 0], ["Pd", "4h", 0.0857, 0.7377, 0.5], ["Al", "2d", 0, 0.5, 0.5]], "relaxed_in": "r²SCAN", "before_relaxation": {"source": "a calculated one from the Alexandria database", "space_group": "Pbam", "cell": {"a": 5.501, "b": 10.704, "c": 4.16}, "sites": [["Mg", "4g", 0.1674, 0.141, 0], ["Pd", "2b", 0, 0, 0.5], ["Pd", "4g", 0.1801, 0.3951, 0], ["Pd", "4h", 0.0838, 0.7379, 0.5], ["Al", "2d", 0, 0.5, 0.5]]}}, "notes_on_the_results": {"notes": ["The relaxed crystal is itself among the listed phases, one from Alexandria.", "No lower state came from starting with parallel spins.", "Its electrons could fill whole bands, but these overlap the next by at least 1.77 eV."]}, "run_times": {"relaxation_and_ground_state": ["The learned potential PET-MAD, first guess at the structure, which DFT may not use (16 atoms): 17 s on 4 vCPUs (Intel Xeon).", "r²SCAN single point, 2 runs (16 atoms): 18 s (140 k-points, light settings) and 21 s (48 k-points, spin-polarised) on 4 vCPUs (AMD EPYC).", "r²SCAN single point, 3 runs (16 atoms): from 9 s (140 k-points, spin-polarised, light settings) to 13 s (378 k-points) on 16 vCPUs (AMD EPYC), summing to 34 s.", "r²SCAN relaxation (16 atoms, 168 k-points, 5 steps): 11 s on 16 vCPUs (AMD EPYC).", "r²SCAN single point with band energies (16 atoms, 192 k-points, bands at 183 k-points): 19 s on 16 vCPUs (AMD EPYC).", "Together these used 21 vCPU-minutes."]}}